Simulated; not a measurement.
{"formula": "Y6MgSe8", "space_group": "Fm-3m", "property": "plasma frequency and Fermi velocity", "method": {"name": "r²SCAN+rVV10", "program": "The DFT code and BoltzTraP2 26.3.1", "known_error": "In our tests on 28 metals, its plasma frequencies missed the measured ones by 13% in the median and were mostly too high, most of all in the magnets Fe and FeSn, at 1.7 and 2.6 times the measured."}, "notes": ["BoltzTraP2 interpolated the bands from 2600 irreducible k-points. The sums over the Fermi surface are at 300 K, without spin–orbit coupling. The plasma frequency is Drude's, unscreened. All electrons are taken to have one mean free path λ, which isn't calculated. Correlations that make electrons heavier are left out."], "structure": {"cell": {"a": 11.412}, "sites": [["Y", "24d", 0, 0.25, 0.25], ["Mg", "4a", 0, 0, 0], ["Se", "8c", 0.25, 0.25, 0.25], ["Se", "24e", 0.2436, 0, 0]], "relaxed_in": "r²SCAN+rVV10", "starting_structure": "a calculated one from the Alexandria database"}, "values": {"plasma_frequency_eV": 4.49, "rms_fermi_velocity_1e5_m_per_s": 8.76, "resistivity_times_mean_free_path_1e-16_ohm_m2": 21.7}, "ground_state": {"method": "r²SCAN+rVV10", "program": "dft", "energy_above_hull_meV_per_atom": 15, "magnetic_order": "none"}, "notes_on_the_results": {"notes": ["On their own k-mesh, these sums have 0.25 states per eV and atom at the Fermi level."]}, "run_times": {"this_property": ["r²SCAN+rVV10 single point with band energies, 14 runs (15 atoms, 5×5×5 k-mesh): from 7 s (bands at 16 k-points) to 85 s (bands at 1,300 k-points) on 16 vCPUs (AMD EPYC), summing to 7.6 min.", "BoltzTraP2, band interpolation and Boltzmann transport, 7 runs (15 atoms, 6 bands): from 7 s (16 irreducible k-points) to 1.9 min (2,600 irreducible k-points) on 4 vCPUs (AMD EPYC), summing to 3.0 min.", "Together these used 2.2 vCPU-hours."]}}